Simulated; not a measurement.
{"formula": "Ca3Ga2N4", "space_group": "C2/c", "property": "point defect", "of": {"defect": "Si on Ga's site"}, "method": {"name": "HSE06 supercell at one k-point, with the atoms held where r²SCAN left them after a search in PBEsol, and corrected for its size", "program": "VASP 6.6.1, with our DFT code for the band gap and the permittivities, and pydefect 0.10.1 for the correction", "known_error": "Twenty donors' levels were 0.13 eV from measured ones on average, but the eight deeper than 0.1 eV were 0.3 off and the worst 1.2."}, "notes": ["Charges from +1 to −1 were calculated, in a supercell of 72 atoms whose images lie 10.0 Å apart. There, at one mean-value k-point, away from Γ, VASP relaxed nine defect structures with PBEsol, and then, with r²SCAN, the best at each charge that the defect held. A relaxation stops, often at its first step in the second functional, once it is predicted to gain under 4 meV more in the first or 8 meV in the second, and that gain is counted. One that runs out of steps may have up to 50 meV left. The size correction (after Kumagai and Oba) uses a static permittivity of 16 to 23 by axis.", "Only the nearest neighbours are listed, so longer bonds may be left out.", "The remaining notes are on the crystal's structure and ground state.", "The gap in r²SCAN is typically 20 to 30% too narrow, by our tests."], "caution": "Some of these results are doubtful; see the notes after them.", "values": {"host_band_gap_eV": 3.18, "stable_charges": [1, -1], "further_charges_may_be_stable": true, "transition_levels": [{"charges": "+1/-1", "above_valence_band_eV": 3.12, "below_conduction_band_eV": 0.06}]}, "structure": {"cell": {"a": 10.628, "b": 8.321, "c": 5.553, "beta": 91.19}, "sites": [["Ca", "4e", 0, 0.1016, 0.25], ["Ca", "8f", 0.1163, 0.3647, 0.5449], ["Ga", "8f", 0.203, 0.1192, 0.9054], ["N", "8f", 0.1178, 0.325, 0.0185], ["N", "8f", 0.158, 0.0812, 0.568]], "relaxed_in": "r²SCAN", "starting_structure": "a measured one from the Crystallography Open Database"}, "ground_state": {"method": "r²SCAN", "program": "our DFT code", "energy_above_hull_meV_per_atom": 0, "magnetic_order": "none"}, "notes_on_the_results": {"notes": ["VASP then ran HSE06 on three of the defect's structures and on the perfect cell, with the atoms held. Those are the states that were stable in r²SCAN or might become so, and the hybrid hasn't tested any other charge. The valence-band top is the perfect cell's highest level, moved by r²SCAN's step from its k-point to the true top, and the gap of 3.2 eV is HSE06's by our DFT code.", "As the Fermi level rises through the gap, the defect's charge goes from +1 to −1. (+1/−1) lies 3.12 eV above the valence-band top and 0.06 eV below the conduction-band bottom. It takes more than one electron at once, but there the charge 0 lies 0.05 eV higher by a hydrogen-like estimate, so near that a negative U isn't shown.", "Counting from the valence-band top, the study from r²SCAN's energies, in the same gap, has (+1/−1) at 3.04 eV.", "At a charge of +1, it has 4 N at 1.77 to 1.81 Å, where Ga had 4 N at 1.95 to 2.04 Å. At a charge of −1, it has 3 N at 1.74 to 1.81 Å, where Ga had 4 N at 1.95 to 2.04 Å (of which 1 N is now 3.29 Å away), and lies 0.5 Å off the site, and 2 N atoms have moved 0.8 to 0.9 Å off their sites.", "The level (+1/−1) lies so near the conduction-band bottom that the charge −1 may not be stable. HSE06 often makes so wide a gap too narrow, by a few tenths of an eV or, in the widest, by over 2 eV, so levels may lie further from one edge or both than is given, and one just inside the true gap may be missed."]}, "run_times": {"this_property": ["Our DFT code, r²SCAN single point (18 atoms, 36 k-points): 9 s on 4 vCPUs (AMD EPYC).", "Our DFT code, HSE06 single point (18 atoms, 36 k-points): 60 s on 16 vCPUs (AMD EPYC).", "Our DFT code, r²SCAN single point with band energies (18 atoms, 90 k-points, bands at 4 k-points): 18 s on 4 vCPUs (AMD EPYC).", "Our DFT code, r²SCAN DFPT Γ-point phonons, permittivity and Born charges with their ground state (18 atoms, 72 k-points, further k-points of its own for the field's response): 47 s on 16 vCPUs (AMD EPYC).", "pydefect, finite-size charge corrections, 13 runs: 2 to 3 s each on 4 vCPUs, summing to 32 s.", "Its runs, timed or not, include those on the perfect crystal, and the semilocal search for the defect's structures."]}}